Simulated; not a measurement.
{"material": "GaN with Ca on 25% of the cation sites and Zr on 25% of the cation sites, stress-free", "wanted": "its permittivity, stiffness and piezoelectric constants", "series": ["GaN with 12 X on cation sites and 12 Zr on cation sites, in a cell of 48 formula units, stress-free: the element X changes", "GaN with 12 Ca on cation sites and 12 X on cation sites, in a cell of 48 formula units, stress-free: the element X changes", "GaN with n Ca on cation sites and n Zr on cation sites, in a cell of 48 formula units, stress-free: the number n changes"], "method": "Plane-wave PAW DFT in our DFT code, at 0 K, in a neutral periodic cell of 48 formula units, Ga24Ca12Zr12N48, with a smooth cutoff centred at 570 eV (510 in HSE06). Structures were searched with the learned potential PET-MAD, and relaxed on the forces of r²SCAN+rVV10. The cations are in one fixed quasi-random arrangement. The cell's a and c are relaxed, and it keeps its hexagonal shape. Values in r²SCAN, PBEsol, LDA and HSE06 are each relaxed again in that functional, on its own lattice. Gaps are between the last filled and the first empty level on four k-points that include Γ, after a search for lower electronic states. Optical permittivities and Born charges are by perturbation theory, on k-points that our DFT code refines. The ions' harmonic response, the stiffness and the Berry phases are by finite differences on a shifted 2×2×2 k-mesh, and in HSE06 on those four points.", "definitions": "Permittivities are relative and at fixed strain, stiffnesses are at fixed field, and piezoelectric constants are the proper ones. All are those of one domain, with no part from moving walls, hopping defects or a change of phase. Axis 3 is c, from a cation to the anion that it bonds along c, and the tensors are averaged about it. d33f = e33/C33 and e31f = e31 − e33·C13/C33 are a clamped film's, kt² = e33²/(e33² + ε₀·ε33·C33), and the sound speed is the longitudinal one at open circuit. The effective polar frequency is that at which one vibration with all the Born charges' strength would give the ions' part of the permittivity. The shifts are means along axis 3, for a field or a strain along it, and linearity is tested only there. Coordinations are Hoppe's effective ones.", "known_errors": ["Mean errors of r²SCAN+rVV10 against measurements at room temperature, with marks that were set beforehand: undoped wurtzites' stiffness, 5% on 15 values (mark 10%); undoped wurtzites' piezoelectric constants, 17% on 6 values (mark 20%); undoped wurtzites' static permittivity, 8% on 5 values (mark 15%); d33 in wurtzite alloys other than AlScN, 57% on 4 values (mark 30%), which misses; their gain in d33, 37% on 6 changes with doping (mark 50%); wurtzites' optical permittivity, 12% on 11 values (mark 10%) and 37% on 5 changes with doping (mark 50%), which misses.", "For GaN alone, the sizes were off by these amounts: static permittivity +0 to +1% (2 values); stiffness −2 to +5% (5 values); optical permittivity +1% (1 value).", "Most alloys' measured values are films' or resonators', and laboratories differ by up to about half, so that error may not all be the method's. Strained films, GaN's piezoelectric constants and hosts other than AlN, GaN and ZnO weren't checked against measurements.", "Against denser k-meshes, in three alloys, the semilocal permittivities, stiffnesses and e33 moved by 0.2% at most, and the shears' e by under 2%.", "In 8 polar cells VASP, along our DFT code's patterns of shifts, differed on average by 12.6% in the ions' part of ε33, 1.2% in e33 and 0.3% in C33.", "In 12 nitride alloys, the standard deviation between two or three quasi-random arrangements was 0 to 8% in e33, 1 to 12% in d33f and 0 to 5% in ε33."], "phases": {"wurtzite": {"static_permittivity_33": {"r²SCAN+rVV10": 15.19, "r²SCAN": 14.92, "PBEsol": 15.87, "LDA": 16.3, "HSE06": 14.43}, "static_permittivity_11": {"r²SCAN+rVV10": 11.91, "r²SCAN": 11.94, "PBEsol": 12.54, "LDA": 12.31, "HSE06": 11.42}, "optical_permittivity_33": {"r²SCAN+rVV10": 6.1, "r²SCAN": 6.06, "PBEsol": 6.72, "LDA": 6.68, "HSE06": 5.62}, "optical_permittivity_11": {"r²SCAN+rVV10": 6.0, "r²SCAN": 5.95, "PBEsol": 6.57, "LDA": 6.55, "HSE06": 5.51}, "e33_C_per_m2": {"r²SCAN+rVV10": 2.29, "r²SCAN": 2.05, "PBEsol": 2.19, "LDA": 2.63, "HSE06": 2.01}, "e31_C_per_m2": {"r²SCAN+rVV10": -0.52, "r²SCAN": -0.49, "PBEsol": -0.52, "LDA": -0.53, "HSE06": -0.49}, "e15_C_per_m2": {"r²SCAN+rVV10": -0.26, "r²SCAN": -0.24, "PBEsol": -0.26, "LDA": -0.28, "HSE06": -0.23}, "d33_pm_per_V": {"r²SCAN+rVV10": 35.8, "r²SCAN": 28.8, "PBEsol": 36.2, "LDA": 51.0, "HSE06": 26.7}, "d31_pm_per_V": {"r²SCAN+rVV10": -13.1, "r²SCAN": -10.7, "PBEsol": -13.4, "LDA": -18.1, "HSE06": -9.9}, "d15_pm_per_V": {"r²SCAN+rVV10": -4.3, "r²SCAN": -3.9, "PBEsol": -4.5, "LDA": -4.6, "HSE06": -3.6}, "d33f_pm_per_V": {"r²SCAN+rVV10": 16.05, "r²SCAN": 13.68, "PBEsol": 15.89, "LDA": 20.04, "HSE06": 13.08}, "e31f_C_per_m2": {"r²SCAN+rVV10": -2.24, "r²SCAN": -1.93, "PBEsol": -2.18, "LDA": -2.77, "HSE06": -1.87}, "thickness_coupling_kt2_percent": {"r²SCAN+rVV10": 21.5, "r²SCAN": 17.5, "PBEsol": 19.9, "LDA": 26.8, "HSE06": 17.1}, "C33_GPa": {"r²SCAN+rVV10": 143, "r²SCAN": 150, "PBEsol": 138, "LDA": 131, "HSE06": 154}, "C11_GPa": {"r²SCAN+rVV10": 209, "r²SCAN": 208, "PBEsol": 202, "LDA": 214, "HSE06": 214}, "C12_GPa": {"r²SCAN+rVV10": 125, "r²SCAN": 120, "PBEsol": 120, "LDA": 130, "HSE06": 120}, "C13_GPa": {"r²SCAN+rVV10": 108, "r²SCAN": 105, "PBEsol": 105, "LDA": 112, "HSE06": 106}, "C44_GPa": {"r²SCAN+rVV10": 62, "r²SCAN": 62, "PBEsol": 58, "LDA": 61, "HSE06": 65}, "sound_speed_along_c_km_per_s": {"r²SCAN+rVV10": 6.06, "r²SCAN": 6.09, "PBEsol": 5.89, "LDA": 5.92, "HSE06": 6.14}, "gap_eV": {"r²SCAN+rVV10": 1.79, "r²SCAN": 1.8, "PBEsol": 1.41, "LDA": 1.53, "HSE06": 2.55}, "lattice_constants_A": {"r²SCAN+rVV10": [3.467, 5.272], "r²SCAN": [3.471, 5.304], "PBEsol": [3.462, 5.275], "LDA": [3.437, 5.197], "HSE06": [3.467, 5.304]}, "what_explains_them_in_r²SCAN+rVV10": {"c_over_a": 1.521, "mean_u": 0.3966, "least_and_most_buckling_of_a_column_A": [0.24, 0.75], "volume_per_cation_site_A3": 27.44, "density_g_per_cm3": 4.944, "by_element": {"Ga": {"coordination": 3.9, "bond_A": 1.971, "bader_charge_e": 1.62, "born_charge_11_33_e": [2.78, 2.85], "shift_against_N_pm_per_MV_per_cm": 0.38, "shift_against_N_pm_per_percent_of_strain": 0.86}, "Ca": {"coordination": 4.0, "bond_A": 2.32, "bader_charge_e": 1.45, "born_charge_11_33_e": [2.2, 2.3], "shift_against_N_pm_per_MV_per_cm": 0.56, "shift_against_N_pm_per_percent_of_strain": 2.5}, "Zr": {"coordination": 3.8, "bond_A": 2.069, "bader_charge_e": 2.25, "born_charge_11_33_e": [3.77, 4.05], "shift_against_N_pm_per_MV_per_cm": 0.5, "shift_against_N_pm_per_percent_of_strain": 2.39}, "N": {"coordination": 3.4, "bond_A": 2.027, "bader_charge_e": -1.73, "born_charge_11_33_e": [-2.88, -3.01]}}, "largest_shear_stress_that_the_held_shape_leaves_GPa": 2.0, "effective_polar_frequency_11_33_per_cm": [479, 401], "ions'_part_of_the_permittivity_33": {"linear": 9.09, "between fields of ±1 MV/cm": 9.1}, "with_the_ions_clamped": {"e33_C_per_m2": -0.72, "C33_GPa": 306}, "ions'_part_of_e33_C_per_m2": {"linear": 3.01, "between strains of ±0.5%": 3.01}}}}, "changes": {"from": "GaN, stress-free", "the wurtzite phase's static permittivity along c": {"r²SCAN+rVV10": 4.65, "r²SCAN": 4.29, "PBEsol": 4.68, "LDA": 5.6, "HSE06": 4.15, "methods_agree_on_the_sign": "yes"}, "the wurtzite phase's e33, in C/m²": {"r²SCAN+rVV10": 1.5, "r²SCAN": 1.32, "PBEsol": 1.44, "LDA": 1.82, "HSE06": 1.24, "methods_agree_on_the_sign": "yes"}, "the wurtzite phase's d33 with its plane clamped, in pm/V": {"r²SCAN+rVV10": 14.09, "r²SCAN": 11.86, "PBEsol": 13.93, "LDA": 18.06, "HSE06": 11.16, "methods_agree_on_the_sign": "yes"}, "the wurtzite phase's thickness coupling kt², in %": {"r²SCAN+rVV10": 19.9, "r²SCAN": 16.1, "PBEsol": 18.4, "LDA": 25.1, "HSE06": 15.5, "methods_agree_on_the_sign": "yes"}, "the wurtzite phase's C33, in GPa": {"r²SCAN+rVV10": -261, "r²SCAN": -249, "PBEsol": -244, "LDA": -278, "HSE06": -247, "methods_agree_on_the_sign": "yes"}}, "r²SCAN+rVV10_structure_of_the_wurtzite_phase": {"cell_A": [[10.401, 0.0, 0.0], [0.0, 12.01, 0.0], [0.0, 0.0, 10.544]], "fractional_positions": {"Ga": "0.9945 0.0027 0.0029; 0.1704 0.2405 0.9985; 0.9975 0.0159 0.5004; 0.1482 0.2581 0.5070; 0.9918 0.1774 0.7533; 0.1493 0.4080 0.7497; 0.9842 0.6593 0.2606; 0.9883 0.4934 0.5150; 0.9920 0.6562 0.7415; 0.3390 0.1770 0.2638; 0.5069 0.4132 0.2664; 0.5084 0.2538 0.5102; 0.5131 0.9275 0.2658; 0.5115 0.9218 0.7532; 0.8329 0.2487 0.9887; 0.6740 0.0029 0.5080; 0.8392 0.2465 0.5133; 0.6722 0.1703 0.7475; 0.8277 0.4121 0.7474; 0.6666 0.4919 0.9979; 0.8311 0.9136 0.2691; 0.6784 0.4948 0.5110; 0.8324 0.7433 0.5069; 0.6838 0.6576 0.7552", "Ca": "0.9967 0.1653 0.2317; 0.1606 0.4082 0.2386; 0.1588 0.9319 0.2361; 0.1560 0.9217 0.7523; 0.3476 0.0083 0.9992; 0.3392 0.0075 0.4844; 0.3310 0.1681 0.7255; 0.5075 0.4195 0.7390; 0.3276 0.4880 0.0013; 0.3216 0.6696 0.7466; 0.6970 0.0018 0.9964; 0.8425 0.7584 0.9907", "Zr": "0.9869 0.4944 0.9814; 0.1562 0.7489 0.0147; 0.1453 0.7515 0.4911; 0.5060 0.2561 0.9988; 0.5105 0.7481 0.9926; 0.3384 0.6672 0.2534; 0.3214 0.4841 0.4952; 0.5140 0.7515 0.5153; 0.6649 0.1610 0.2568; 0.8240 0.4150 0.2522; 0.6718 0.6660 0.2518; 0.8413 0.9214 0.7216", "N": "0.9586 0.9896 0.1806; 0.1907 0.2313 0.1793; 0.9935 0.1743 0.4488; 0.1414 0.4198 0.4542; 0.9862 0.0301 0.6807; 0.1347 0.2604 0.6894; 0.9978 0.1675 0.9471; 0.1401 0.3981 0.9435; 0.9713 0.5108 0.1804; 0.1526 0.7243 0.2172; 0.9772 0.6514 0.4461; 0.1365 0.9156 0.4573; 0.9893 0.4944 0.7035; 0.1322 0.7403 0.6786; 0.0145 0.6568 0.9264; 0.1533 0.9141 0.9865; 0.3658 0.0159 0.2348; 0.5032 0.2581 0.2072; 0.3301 0.2107 0.4512; 0.5200 0.4163 0.4556; 0.3537 0.9760 0.7032; 0.5264 0.2422 0.6855; 0.3371 0.1943 0.9403; 0.5165 0.4172 0.9553; 0.3559 0.5034 0.2355; 0.5082 0.7595 0.2015; 0.3358 0.6686 0.4585; 0.5356 0.9076 0.4496; 0.3029 0.4847 0.6848; 0.5319 0.7472 0.7062; 0.3299 0.6800 0.9763; 0.5249 0.9022 0.9357; 0.6730 0.9927 0.2180; 0.8106 0.2591 0.1782; 0.6764 0.1652 0.4517; 0.8326 0.4104 0.4512; 0.6680 0.0084 0.6949; 0.8306 0.2546 0.6976; 0.6754 0.1808 0.9347; 0.8195 0.4081 0.9379; 0.6589 0.4976 0.1943; 0.8347 0.7505 0.2160; 0.6749 0.6578 0.4486; 0.8343 0.9133 0.4618; 0.6942 0.5093 0.6885; 0.8361 0.7381 0.6938; 0.6685 0.6461 0.9451; 0.8697 0.9259 0.9044"}}, "run_times": ["one phase's search with PET-MAD, and its r²SCAN+rVV10 relaxations in our DFT code, 2 runs (96 atoms): 171 to 245 s each on 8 vCPUs (AMD EPYC, Intel Xeon).", "r²SCAN+rVV10 relaxations and responses to fields and strains, for 1 phase, in our DFT code (96 atoms): 206 s on one H200.", "the phases relaxed again in r²SCAN, in our DFT code, with steps from PET-MAD (96 atoms): 71 s on 8 vCPUs (AMD EPYC).", "r²SCAN relaxations and responses to fields and strains, for 1 phase, in our DFT code (96 atoms): 104 s on one H200.", "the phases relaxed again in PBEsol, in our DFT code, with steps from PET-MAD (96 atoms): 66 s on 8 vCPUs (AMD EPYC).", "PBEsol relaxations and responses to fields and strains, for 1 phase, in our DFT code (96 atoms): 79 s on one H200.", "the phases relaxed again in LDA, in our DFT code, with steps from PET-MAD (96 atoms): 82 s on 8 vCPUs (AMD EPYC).", "LDA relaxations and responses to fields and strains, for 1 phase, in our DFT code (96 atoms): 75 s on one H200.", "HSE06 relaxations and responses to fields and strains, for 1 phase, in our DFT code (96 atoms): 283 s on one H200."]}